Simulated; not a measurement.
{"formula": "HfZr2Ni2Rh2As4", "space_group": "Pm", "property": "band gap", "method": {"name": "HSE06, without phonons or spin–orbit coupling", "program": "dft", "known_error": "In our tests HSE06 closed several narrow gaps, of up to 0.3 eV, and an optical one of 0.75 eV. A zero can also be false where the real crystal has a lower symmetry."}, "structure": {"cell": {"a": 6.501, "b": 3.856, "c": 7.339, "beta": 90.58}, "sites": [["Hf", "1a", 0, 0, 0], ["Zr", "1b", 0.0631, 0.5, 0.632], ["Zr", "1b", 0.5436, 0.5, 0.4829], ["Ni", "1a", 0.8881, 0, 0.3703], ["Ni", "1b", 0.1508, 0.5, 0.2558], ["Rh", "1a", 0.3587, 0, 0.7469], ["Rh", "1b", 0.6867, 0.5, 0.8742], ["As", "1a", 0.2635, 0, 0.4064], ["As", "1a", 0.762, 0, 0.6795], ["As", "1b", 0.3088, 0.5, 0.9612], ["As", "1b", 0.7848, 0.5, 0.1971]], "relaxed_in": "r²SCAN", "starting_structure": "a calculated one from the Open Quantum Materials Database"}, "values": {"band_gap_eV": 0.0}, "ground_state": {"method": "r²SCAN", "program": "dft", "energy_above_hull_meV_per_atom": 73, "band_gap_eV": 0.0, "band_gap_with_spin_orbit_eV": 0.0, "magnetic_order": "none"}, "run_times": {"this_property": ["HSE06 single point with band energies (11 atoms, 105 k-points, bands at 13 k-points): 78 s on 16 vCPUs (Intel Xeon)."]}}